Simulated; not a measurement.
{"material": "amorphous Si₇₄B₂₆ oxynitride with 68% N", "family": "silicate glasses and oxynitrides", "design": {"base": "Si", "second": "B", "second_percent": 26, "third": null, "third_percent": 0, "fourth": null, "fourth_percent": 0, "nitrogen": 68}, "nominal_atomic_percent": {"B": 10.85, "N": 39.61, "O": 18.64, "Si": 30.89}, "method": "One cell of this glass, which learned potentials quenched from the melt and DFT then relaxed. One cell's values scatter about the glass's. Springs kept the hot anions from pairing. So fast a quench leaves more disorder than a real glass has, and the composition may really crystallise or unmix. VASP then calculated the cells in r²SCAN+rVV10 at one k-point, without spin. A cell counts as relaxed if no force is over 0.15 eV/Å. A learned potential proposes how the ions follow a strain or a field, and directions in which it slides are pinned. That can leave one cell's modulus a fifth too high. The moduli are Voigt's averages, an upper bound. Neighbours are counted within 1.32 times the cation's usual distance to its three nearest anions, and their means are over the cations. The mean bond length averages each kind of bond's median. The formation energy is from the elements' crystals and molecules, whose runs had their own cutoff and k-meshes, with no correction. The electrons' responses are plain r²SCAN's. The spectrum is of independent electrons on a finer mesh, with the empty bands raised by HSE06's shift. Tauc's line is fitted where α is 30,000 to 200,000 per cm, and no gap is given where it ends well below the cells' lowest transitions. The index is at 633 nm, from ε∞ in a finite field, with that spectrum's dispersion.", "check_against_measurements": {"summary": "Against measurements on dense films and bulk glasses of oxides and oxynitrides, this method's mean error, and its root-mean-square error in a change, were: density 1% low and 5% (45 cases); Young's modulus 18% low and 21% (29 cases); index 1% high and 3% (34 cases); dielectric constant κ 3% low and 37% (76 cases); Tauc gap 13% low and 23% (31 cases, and 1 with no value). Over amorphous materials of all sorts, they were 1% high and 2% for 50 bond lengths, and 1% high and 13% for 53 coordination numbers. No formation energy or thermal conductivity was compared.", "properties": {"density": {"bar": "met", "least_change_taken_as_resolved": "12%"}, "Young's modulus": {"bar": "missed, with an error in a change of 21% (23% among films), against a bar of 11% and 64% for predicting no change", "least_change_taken_as_resolved": "26%"}, "refractive index": {"bar": "missed, with an error in a change of 4.1% among films, against a bar of 3.5% and 19% for predicting no change", "least_change_taken_as_resolved": "7%"}, "dielectric constant κ": {"bar": "missed, with an error in a change of 37% (45% among films), against a bar of 15% and 90% for predicting no change", "least_change_taken_as_resolved": "57%"}, "Tauc gap": {"bar": "missed, with an error in a change of 23%, against a bar of 9% and 39% for predicting no change", "least_change_taken_as_resolved": "26%"}, "mean bond length": {"bar": "missed, with an error in a change of 2.7% among films, against a bar of 2% and 22% for predicting no change", "least_change_taken_as_resolved": "4%"}, "mean coordination number": {"bar": "missed, with an error in a change of 13% (15% among films), against a bar of 10% and 69% for predicting no change", "least_change_taken_as_resolved": "17%"}}}, "caution": "Some of these results are doubtful; see the notes after them.", "atoms_in_the_cell": {"B": 10, "N": 38, "O": 18, "Si": 30}, "density_g_per_cm3": 2.659, "youngs_modulus_gpa": 181.071, "mean_coordination": 3.775, "mean_bond_length_angstrom": 1.661, "formation_energy_ev_per_atom": -1.522, "static_dielectric_constant": 6.316, "refractive_index": 1.833, "tauc_gap_ev": 4.92, "bulk_modulus_gpa": 119.374, "shear_modulus_gpa": 72.592, "electronic_dielectric_constant": 3.282, "hse06_gap_between_levels_at_gamma_ev": 4.287, "failures": [], "structure_from_the_learned_potential": {"cubic_cell_side_angstrom": 10.36, "positions_angstrom": {"B": [[6.367, 2.225, 3.075], [6.1, 0.166, 2.429], [1.057, 6.095, 5.36], [6.2, 5.879, 2.648], [8.461, 0.37, 2.834], [10.244, 7.411, 7.15], [7.986, 7.943, 6.41], [6.074, 1.862, 0.589], [7.944, 6.821, 4.179], [0.578, 2.145, 5.123]], "N": [[5.686, 1.471, 1.978], [8.564, 9.688, 9.456], [0.105, 2.643, 3.802], [9.46, 0.392, 1.622], [7.779, 1.781, 3.327], [5.971, 4.689, 6.389], [3.659, 10.162, 9.906], [8.862, 4.913, 7.393], [9.862, 7.29, 8.55], [0.397, 4.906, 4.971], [9.417, 8.237, 6.262], [7.068, 5.697, 3.735], [2.416, 1.57, 8.702], [1.878, 5.66, 9.649], [7.384, 1.63, 0.026], [6.297, 8.576, 10.01], [2.412, 9.575, 7.276], [0.917, 6.451, 6.787], [1.658, 1.568, 5.873], [1.122, 3.783, 7.419], [0.864, 9.58, 9.924], [0.735, 9.623, 4.728], [1.718, 0.662, 2.164], [9.182, 7.381, 3.655], [5.601, 3.254, 3.787], [5.251, 2.225, 9.791], [2.479, 3.535, 3.077], [3.848, 5.011, 4.927], [6.313, 0.278, 8.001], [9.165, 7.673, 0.772], [7.928, 3.712, 5.28], [0.931, 8.594, 2.228], [6.452, 6.742, 1.557], [3.085, 9.92, 4.41], [3.413, 5.244, 7.737], [4.792, 5.355, 2.473], [0.487, 5.526, 2.105], [3.954, 7.792, 8.707]], "O": [[8.671, 9.997, 4.017], [7.298, 10.009, 1.889], [1.837, 6.724, 4.399], [4.017, 7.83, 0.991], [7.378, 7.404, 5.304], [3.291, 2.319, 0.862], [7.266, 2.848, 7.963], [5.667, 9.877, 3.535], [4.638, 5.583, 10.169], [3.752, 2.922, 6.737], [4.913, 9.18, 6.126], [9.783, 2.441, 5.967], [7.258, 8.14, 7.508], [4.412, 7.652, 3.942], [0.962, 3.256, 0.956], [3.399, 7.25, 6.242], [9.788, 4.843, 9.957], [7.587, 6.202, 9.515]], "Si": [[2.192, 10.191, 8.917], [8.801, 2.605, 4.392], [3.723, 1.545, 9.882], [0.871, 4.271, 3.397], [9.622, 8.815, 4.632], [4.075, 4.13, 3.442], [1.711, 5.297, 7.927], [3.787, 8.498, 7.146], [3.446, 6.656, 4.775], [4.284, 4.458, 6.527], [6.567, 1.663, 8.808], [9.811, 8.538, 9.697], [1.752, 9.703, 3.323], [3.553, 6.15, 9.141], [4.813, 6.42, 1.174], [10.144, 7.221, 2.191], [10.11, 4.136, 6.449], [7.415, 7.353, 0.344], [4.596, 9.196, 4.522], [4.558, 8.715, 10.047], [6.494, 4.425, 4.731], [7.063, 9.334, 8.617], [2.044, 2.347, 1.842], [2.257, 2.459, 7.254], [0.793, 4.844, 0.481], [9.029, 5.802, 8.901], [0.613, 10.047, 1.259], [7.447, 4.028, 6.942], [8.222, 0.274, 0.489], [1.974, 10.236, 5.732]]}}, "structure_relaxed_by_dft": {"cubic_cell_side_angstrom": 10.342, "positions_angstrom": {"B": [[6.337, 2.213, 3.075], [6.103, 0.146, 2.417], [1.043, 6.09, 5.338], [6.199, 5.871, 2.651], [8.467, 0.389, 2.83], [10.231, 7.4, 7.136], [7.968, 7.943, 6.397], [6.052, 1.858, 0.596], [7.932, 6.812, 4.167], [0.578, 2.121, 5.11]], "N": [[5.659, 1.452, 1.98], [8.55, 9.678, 9.428], [0.098, 2.636, 3.797], [9.451, 0.396, 1.618], [7.754, 1.769, 3.32], [5.957, 4.685, 6.388], [3.651, 10.149, 9.889], [8.845, 4.91, 7.369], [9.84, 7.269, 8.53], [0.383, 4.898, 4.953], [9.399, 8.222, 6.25], [7.075, 5.676, 3.729], [2.406, 1.566, 8.684], [1.868, 5.647, 9.64], [7.364, 1.63, 0.034], [6.28, 8.562, 9.987], [2.409, 9.552, 7.264], [0.92, 6.446, 6.768], [1.659, 1.562, 5.859], [1.117, 3.778, 7.4], [0.858, 9.565, 9.902], [0.746, 9.6, 4.718], [1.728, 0.658, 2.158], [9.175, 7.366, 3.646], [5.58, 3.245, 3.784], [5.236, 2.231, 9.765], [2.468, 3.528, 3.073], [3.838, 5.001, 4.923], [6.311, 0.299, 7.969], [9.15, 7.663, 0.77], [7.893, 3.675, 5.28], [0.939, 8.579, 2.22], [6.443, 6.743, 1.566], [3.099, 9.896, 4.397], [3.404, 5.233, 7.733], [4.779, 5.351, 2.476], [0.485, 5.513, 2.094], [3.942, 7.778, 8.698]], "O": [[8.663, 9.992, 4.008], [7.288, 9.978, 1.857], [1.838, 6.714, 4.376], [4.004, 7.815, 0.997], [7.354, 7.415, 5.281], [3.283, 2.326, 0.857], [7.269, 2.871, 7.982], [5.705, 9.854, 3.55], [4.633, 5.574, 10.153], [3.749, 2.92, 6.736], [4.911, 9.166, 6.13], [9.761, 2.42, 5.964], [7.243, 8.12, 7.505], [4.419, 7.641, 3.937], [0.949, 3.239, 0.948], [3.398, 7.228, 6.237], [9.76, 4.818, 9.933], [7.564, 6.181, 9.512]], "Si": [[2.187, 10.172, 8.9], [8.778, 2.579, 4.394], [3.711, 1.553, 9.857], [0.858, 4.261, 3.385], [9.608, 8.804, 4.623], [4.064, 4.121, 3.44], [1.699, 5.293, 7.91], [3.782, 8.477, 7.138], [3.443, 6.647, 4.764], [4.272, 4.458, 6.519], [6.56, 1.677, 8.799], [9.787, 8.523, 9.672], [1.766, 9.676, 3.316], [3.539, 6.14, 9.132], [4.808, 6.406, 1.179], [10.136, 7.21, 2.186], [10.086, 4.124, 6.431], [7.399, 7.347, 0.345], [4.616, 9.182, 4.52], [4.547, 8.702, 10.033], [6.476, 4.417, 4.725], [7.047, 9.332, 8.592], [2.038, 2.343, 1.841], [2.247, 2.455, 7.238], [0.781, 4.828, 0.475], [9.002, 5.785, 8.879], [0.621, 10.033, 1.253], [7.432, 4.027, 6.934], [8.216, 0.279, 0.481], [1.986, 10.217, 5.719]]}}, "notes_on_the_results": {"known_limit": "Over the 6 cells of amorphous Si₇₄B₂₆ oxynitride with 68% N, 6 of the 64 B atoms have only two neighbours. The learned potential's fast quench often leaves such atoms, so boron's coordination here, and the properties that depend on it, needn't be a real glass's."}, "run_times": ["melt and quench on the learned potential PET-MAD-S 1.6 (with VASP's single points, to correct its pressure), 6 runs (96 to 103 atoms): 6,808 to 9,108 s each on 4 vCPUs (AMD EPYC).", "r²SCAN+rVV10 relaxation in VASP, 6 runs (96 to 103 atoms): 149 to 1,116 s each on 16 vCPUs (AMD EPYC, Intel Xeon).", "r²SCAN response to a field in VASP, 4 runs (96 to 103 atoms): 939 to 1,184 s each on 16 vCPUs (AMD EPYC).", "r²SCAN+rVV10 force constants in VASP, 4 runs (96 to 103 atoms): 453 to 529 s each on 16 vCPUs (AMD EPYC, Intel Xeon).", "r²SCAN+rVV10 elastic constants in VASP, 6 runs (96 to 103 atoms): 431 to 1,840 s each on 16 vCPUs (AMD EPYC, Intel Xeon).", "HSE06 levels in VASP, 4 runs (96 to 103 atoms): 59 to 147 s each on 16 vCPUs (AMD EPYC, Intel Xeon).", "r²SCAN optical spectrum in VASP, 4 runs (96 to 103 atoms): 462 to 600 s each on 16 vCPUs (AMD EPYC)."]}